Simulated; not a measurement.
{"step": "Ru(Me-amd)* + H* → Ru* + HMe-amd*", "abbreviations": {"HMe-amd": "N,N'-dimethylacetamidine, C4H10N2", "Me-amd": "N,N'-dimethylacetamidinate, C4H9N2"}, "face": "Ru(10-11)", "about": "Part of a network of reactions for the thermal atomic layer deposition of Ru on itself. The slab was cut from the crystal at rev-vdW-DF2's lattice (a = 2.711, c = 4.276 Å), and is 6.5 Å thick, with its lowest 50% of atoms held. In rev-vdW-DF2 its surface energy is 10% above that of the lowest face that was tried, (0001). In rev-vdW-DF2's tests of this slab with Cl, CO and an adatom, a finer k-mesh than the energies' moved an energy of adsorption by up to 0.02 eV (1.0%), a wider cell (where the site was the same) by 0.008 eV (0.4%), and more held layers by 0.09 eV (4.8%), where the percentages are of those energies' mean size.", "method": "Plane-wave PAW DFT in our DFT code. rev-vdW-DF2 made the structures and vibrations, from starts that learned potentials proposed, and r²SCAN+rVV10, optB88-vdW and RPBE are single points on those structures. optB88-vdW is close kin to rev-vdW-DF2, so their agreement shows little, and RPBE has no dispersion, so it binds large fragments too weakly. A star marks what is adsorbed. Each fragment is alone in its cell on a clean face, where a film that grows is crowded and rough. Energies are electronic, with no zero-point energy unless they say so. The slab is Ru56, with its lowest 28 atoms held, in a cell of 0.93 nm² by 25 Å, with a dipole correction. Its k-mesh is 2×2 shifted for structures and 3×3 for energies, which are extrapolated from a Gaussian smearing of 0.2 eV. Each energy had a search for lower electronic states. rev-vdW-DF2's also tested for a magnet, and the other methods have spin only where it found one. Wavenumbers are with the slab held still, so by the reduced mass the stretch of a bond to one of its atoms is too low, by up to about half where that atom is much the lighter. Reactants and products are each at their lowest found, and apart, from runs that aren't among those timed here. Atoms count as bonded within 1.22 times the sum of their covalent radii plus 0.1 Å, and hollows of different stacking aren't told apart.", "search": "The learned potential PET-MAD began 32 scans, and refined the lowest. Another learned potential climbed from 32 copies of the lowest tops. DFT tried 2 of the lowest paths, and a lower one may exist. Moves between sites and conformers are taken to be faster than the step. One calculator jumped between all these structures, which is the likely cause of any warning on its trajectory's energy.", "known_errors": ["Against 15 barriers of small molecules on Ru, Rh, Ir and NiAl, derived from measurements (three are those of functionals that match molecular beams, one of them RPBE), the mean absolute error was 0.41 eV (46% of the mean size) in rev-vdW-DF2, 0.50 (55%) in r²SCAN+rVV10, 0.35 (39%) in optB88-vdW and 0.16 (18%) in RPBE. On average rev-vdW-DF2 put the 7 from the gas 0.56 eV (77%) too low, the 5 splittings on the surface 0.29 eV (31%) too low and the 3 recombinations 0.28 eV (22%) too high. In rev-vdW-DF2, 29 differences between them of over 0.2 eV (0.87 on average) were 58% off, and 86% had the right sign. So rev-vdW-DF2 missed our pass mark (0.2 eV and 25%, with differences under 50% off and 85% right in sign). RPBE met it. Trends between faces are barely tested. No measured case had a halogen, a precursor or a large ligand, or was on Mo or a silicide.", "In all 26 whole reactions that were checked against tabulated enthalpies (of metal halides, carbonyls and RuO₄), all four methods put the way from the gaseous precursor to the film too far uphill, by a mean 1.6 to 1.9 eV a molecule (47% to 57% of the mean size). Their spread doesn't show this error, and how it's shared among the steps is unknown.", "A random 162 steps were searched again on PET-MAD alone, about three times as hard and from another seed. In rev-vdW-DF2 its top was over 0.1 eV lower (about 14% of a typical barrier) in 24, and that much higher in 11. Only 10 of the lower ones were converged saddles that lead to the products, and those were at most 0.5 eV lower.", "As a test of the program alone, VASP made r²SCAN+rVV10 single points on the same structures for 1099 steps of smaller fragments without spin. Its barriers differed from our DFT code's by a mean 0.004 eV (0.6% of their mean size), and by at most 0.03."], "outcome": "The top is a saddle that was converged on DFT's forces, with a negative curvature along its mode. DFT relaxations from its two sides gave the structures before and after it. Those could stop at 0.05 eV/Å, so either may be a shelf and no true minimum. It's the highest point of a path of several stages, not all of which DFT followed.", "top_above_the_reactants_eV": {"rev-vdW-DF2": 1.63, "r²SCAN+rVV10": 1.75, "optB88-vdW": 1.62, "RPBE": 1.63, "range": "0.13 eV, 8% of their mean size (0.13 eV without RPBE)"}, "reaction_energy_eV": {"rev-vdW-DF2": 0.15, "r²SCAN+rVV10": 0.25, "optB88-vdW": 0.08, "RPBE": -0.09, "range": "0.34 eV, 239% of their mean size (0.17 eV without RPBE)", "signs": "differ, but only by RPBE's"}, "rates": {"about": "By transition-state theory, at kT/h over the highest in free energy of the top and the two sides, with no tunnelling, diffusion or count of equivalent paths. Where two fragments meet, a constant is per site, and is to be multiplied by both coverages. The adsorbate's atoms vibrate harmonically on a rigid slab, with imaginary modes and those under 50 cm⁻¹ raised to that, which understates the entropy of what is loosely bound.", "°C": [200, 300, 400], "forward": {"rev-vdW-DF2_zero_point_change_to_the_top_eV": -0.02, "rev-vdW-DF2_prefactor_over_the_top_at_300_°C_per_s": "1.3e+13", "log10_rate_constant_per_s": {"rev-vdW-DF2": [-4.1, -1.1, 1.1], "r²SCAN+rVV10": [-5.4, -2.1, 0.2], "optB88-vdW": [-4.0, -1.0, 1.1], "RPBE": [-4.1, -1.0, 1.1], "range": [1.4, 1.1, 0.9], "range_without_RPBE": [1.4, 1.1, 0.9]}}, "backward": {"rev-vdW-DF2_zero_point_change_to_the_top_eV": -0.2, "rev-vdW-DF2_prefactor_over_the_top_at_300_°C_per_s": "6.2e+12", "log10_rate_constant_per_s": {"rev-vdW-DF2": [-0.9, 1.6, 3.3], "r²SCAN+rVV10": [-1.1, 1.4, 3.1], "optB88-vdW": [-1.5, 1.0, 2.8], "RPBE": [-3.4, -0.5, 1.5], "range": [2.5, 2.1, 1.8], "range_without_RPBE": [0.6, 0.6, 0.5]}}}, "in_rev-vdW-DF2": {"apart": {"Ru(Me-amd)*": "Ru to 4 Ru; N to 1 Ru; C to 1 Ru; N to 2 Ru", "H*": "H to 3 Ru", "Ru*": "Ru to 4 Ru", "HMe-amd*": "N to 2 Ru; C to 1 Ru; N to 1 Ru"}, "along_the_path": {"before": {"eV_against_the_top_on_the_structures_mesh": -1.54, "parting_Ru1–N6_Å": 2.08, "forming_N12–H17_Å": 3.14, "bonded": "Ru to 4 Ru; N to 1 Ru; C to 1 Ru; N to 2 Ru; H to 2 Ru"}, "top": {"eV_against_the_top_on_the_structures_mesh": 0.0, "parting_Ru1–N6_Å": 2.08, "forming_N12–H17_Å": 1.36, "bonded": "Ru to 4 Ru; N to 1 Ru; C to 1 Ru; N to 2 Ru; H to 1 Ru"}, "after": {"eV_against_the_top_on_the_structures_mesh": -0.66, "parting_Ru1–N6_Å": 2.09, "forming_N12–H17_Å": 1.03, "bonded": "Ru to 4 Ru; N to 1 Ru (×2); C to 1 Ru"}}, "at_the_top": {"bonds_to_the_slab_Å": {"Ru1–Ru(s)": [2.39, 2.4, 2.64, 2.67], "N6–Ru(s)": [2.11], "C7–Ru(s)": [2.1], "N12–Ru(s)": [2.16, 2.22], "H17–Ru(s)": [1.73]}, "own_bonds_Å": {"Ru1–N6": 2.08, "C2–N6": 1.48, "N6–C7": 1.44, "C7–C8": 1.51, "C7–N12": 1.44, "N12–C13": 1.48}, "bader_charge_e": -0.38, "bader_charges_e": {"Ru1": 0.13, "C2": 0.28, "N6": -0.98, "C7": 0.53, "C8": 0.02, "N12": -0.95, "C13": 0.29}, "work_function_eV": {"clean": 5.2, "with_it": 3.75}, "d_band_centre_of_the_bonded_atoms_when_clean_eV": -1.38, "largest_move_of_a_slab_atom_Å": 0.16, "wavenumbers_cm-1": "1215i 98 112 122 133 144 155 163 186 205 227 237 249 295 321 349 397 522 549 651 722 761 878 983 1008 1031 1064 1084 1090 1116 1169 1201 1343 1373 1386 1405 1405 1410 1420 1425 1433 1658 2871 2898 2905 2940 2978 2988 2998 3019 3029", "structure_Å": "Ru1 0.00 0.00 1.51; C2 1.42 2.12 2.94; H3 1.45 1.67 3.95; H4 2.13 2.96 2.89; H5 0.42 2.53 2.74; N6 1.72 1.09 1.91; C7 3.01 0.46 2.04; C8 3.16 -0.51 3.19; H9 2.34 -1.24 3.13; H10 3.11 0.00 4.17; H11 4.10 -1.07 3.13; N12 4.09 1.36 1.75; C13 5.27 1.40 2.66; H14 4.95 1.74 3.66; H15 6.00 2.11 2.24; H16 5.74 0.41 2.72; H17 3.62 2.64 1.78; Ru(s) 1.50 1.39 -0.16; Ru(s) 1.46 -1.39 -0.24; Ru(s) -1.18 1.45 0.03; Ru(s) -1.17 -1.51 0.05; Ru(s) 3.77 -0.04 0.15; Ru(s) 3.78 2.76 0.06"}}, "run_times": ["a search for a fragment's poses with the learned potential PET-MAD (72 atoms): 753 s on 16 vCPUs (AMD EPYC).", "a search for a step's saddles with the learned potential PET-MAD (73 atoms): 1,924 s on 16 vCPUs (AMD EPYC).", "rev-vdW-DF2 search for a saddle and its ends in our DFT code, with the learned potential PET-MAD choosing the steps, 2 runs (73 atoms): 421 to 1,347 s each on 16 vCPUs (AMD EPYC).", "rev-vdW-DF2 relaxation of a slab in our DFT code (56 atoms): 27 s on 16 vCPUs (AMD EPYC).", "rev-vdW-DF2 single point on a slab in our DFT code, with a search for lower electronic states, 3 runs (56 to 73 atoms): 19 to 386 s each on 16 vCPUs (AMD EPYC).", "r²SCAN+rVV10 single point on a slab in our DFT code, with a search for lower electronic states, 2 runs (56 to 73 atoms): 107 to 151 s each on 16 vCPUs (AMD EPYC).", "optB88-vdW single point on a slab in our DFT code, with a search for lower electronic states, 2 runs (56 to 73 atoms): 68 to 72 s each on 16 vCPUs (Intel Xeon).", "RPBE single point on a slab in our DFT code, with a search for lower electronic states, 2 runs (56 to 73 atoms): 29 to 97 s each on 16 vCPUs (AMD EPYC).", "searches for saddles and their ends with a learned potential, and not DFT (73 atoms): 22 s on one shared H100.", "rev-vdW-DF2 force constants of an adsorbate by finite differences in our DFT code, 3 runs (73 atoms): 553 to 874 s each on 16 vCPUs (AMD EPYC)."]}